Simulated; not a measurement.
{"formula": "Tl3Mg2Br7", "space_group": "Cmmm", "property": "relaxed structure and formation energy", "method": {"name": "r²SCAN+rVV10", "program": "our DFT code"}, "notes": ["A learned potential took the relaxation's first steps, and DFT finished it. No distortion of lower symmetry was looked for, except any that an order of spins or orbitals brings, so the crystal may be unstable against one.", "The values with spin–orbit coupling rest on a further run, with no atom moved. All the others leave it out. In our tests on six compounds, our DFT code and VASP differed by 0.01 eV per atom on average in the coupling's effect on the formation energy.", "The hull is built from a list of measured and predicted phases of these elements, in the same method. Most of those were relaxed by a learned potential and then loosely by DFT, which in a few left the potential's cell as it was.", "Without spin–orbit coupling, which lowers free atoms of Tl, Pb, Bi and Po, the cohesive energy is too high.", "A label such as Tl1 counts that element's sites, in the structure's order.", "The formation energy is relative to hcp Tl, hcp Mg and solid Br₂.", "Our list of phases has no other structure of this formula, so none was compared.", "Without spin–orbit coupling, the gap in r²SCAN+rVV10 of a halide of Tl or Pb is typically about 10% too narrow.", "With spin–orbit coupling a gap in r²SCAN+rVV10 is usually too narrow, so it needn't be nearer the real one than the gap without."], "structure": {"cell": {"a": 5.298, "b": 26.019, "c": 5.15}, "sites": [["Tl", "2a", 0, 0, 0], ["Tl", "4i", 0, 0.1875, 0], ["Mg", "4j", 0, 0.3963, 0.5], ["Br", "2c", 0.5, 0, 0.5], ["Br", "4i", 0, 0.401, 0], ["Br", "4j", 0, 0.0983, 0.5], ["Br", "4j", 0, 0.2979, 0.5]], "relaxed_in": "r²SCAN+rVV10", "before_relaxation": {"source": "a calculated one from the Alexandria database", "space_group": "Cmmm", "cell": {"a": 5.364, "b": 27.215, "c": 5.281}, "sites": [["Tl", "2a", 0, 0, 0], ["Tl", "4i", 0, 0.1793, 0], ["Mg", "4j", 0, 0.3985, 0.5], ["Br", "2c", 0.5, 0, 0.5], ["Br", "4i", 0, 0.4043, 0], ["Br", "4j", 0, 0.0951, 0.5], ["Br", "4j", 0, 0.3041, 0.5]]}}, "values": {"formation_energy_eV_per_atom": -1.286, "energy_above_hull_meV_per_atom": 60, "cohesive_energy_eV_per_atom": 3.04, "band_gap_eV": 3.29, "gap_is_direct": false, "least_direct_gap_eV": 3.5, "density_g_per_cm3": 5.71, "volume_Å3_per_atom": 29.58, "magnetic_order": "none", "formation_energy_with_spin_orbit_eV_per_atom": -1.236, "band_gap_with_spin_orbit_eV": 2.97, "least_direct_gap_with_spin_orbit_eV": 3.21, "dimensions_of_bonding": 3, "is_polar": false, "nearest_neighbours_Å": {"Mg–Br": 2.56, "Tl–Br": 3.47}, "neighbours": {"Tl1": "12 Br (4 at 3.63, 4 at 3.69 and 4 at 3.70 Å) [TlBr₁₂ cuboctahedron]", "Tl2": "10 Br at 3.47 to 3.86 Å", "Mg": "6 Br at 2.56 to 2.70 Å [MgBr₆ octahedron, angles 87 to 93°]", "Br1, Br2 and Br3": "2 Mg at 2.58 to 2.70 Å (174 to 180° apart) and 4 Tl at 3.47 to 3.70 Å", "Br4": "1 Mg at 2.56 Å and 6 Tl (4 at 3.71 and 2 at 3.86 Å)"}, "lowest_mixture_of_other_formulas": [{"formula": "TlMgBr3", "space_group": "Pnma", "share_of_atoms": 0.833, "formation_energy_eV_per_atom": -1.424, "structure_is_by_analogy": true}, {"formula": "TlBr", "space_group": "Pm-3m", "share_of_atoms": 0.167, "formation_energy_eV_per_atom": -0.954, "structure_is_from": "the Materials Project"}], "energy_above_that_mixture_meV_per_atom": 60}, "notes_on_the_results": {"notes": ["Through its 12 Br, Tl1 shares faces with 6 Tl and 8 Mg, and corners with 12 Tl. Through its 10 Br, Tl2 shares faces with 7 Tl and 4 Mg, edges with 4 Tl, and corners with 8 Tl and 2 Mg. Through its 6 Br, Mg shares faces with 8 Tl, and corners with 2 Tl and 5 Mg (Mg–Br–Mg 174 to 180°).", "The crystal's strongest bonds, judged by their lengths, formed layers before its relaxation, and now form a three-dimensional network. A bond that joins them, Tl–Br, has shortened from 4.30 to 3.86 Å.", "No moments survive from a start with parallel spins.", "The band gap is indirect, from a point near k = (0.41, 0, 0.33) to the zone-boundary point k = (0, 1, 0). The least direct gap lies at the zone-boundary point k = (0.5, 0.5, 0). Here k is in the reciprocal axes of the conventional cell."], "on_the_method": {"known_error": "On compounds with a large volume per atom in our tests, it missed measured formation enthalpies by 0.06 eV per atom and volumes by 1.7% on average. Its competing phases and elements may have used any of our builds. Put on one zero, their energies agreed within 0.13 meV per atom in nine of ten, but about one magnetic run in fifty ended in another state."}}, "run_times": {"relaxation_and_ground_state": ["The learned potential PET-MAD, first guess at the structure, which DFT may not use (12 atoms): 14 s on 4 vCPUs (AMD EPYC).", "Our DFT code, r²SCAN+rVV10 single point, 2 runs (12 atoms): 17 s (20 k-points) and 27 s (36 k-points, spin-polarised) on 4 vCPUs (Intel Xeon).", "Our DFT code, r²SCAN+rVV10 relaxation, 2 runs (12 atoms): 9 s (100 k-points, 2 steps) and 11 s (36 k-points, 7 steps) on 16 vCPUs (Intel Xeon).", "Our DFT code, r²SCAN+rVV10 single point with band energies, 3 runs (12 atoms, 36 k-points): from 10 s (bands at 48 k-points) to 14 s (bands at 40 k-points) on 16 vCPUs (Intel Xeon), summing to 35 s.", "Our DFT code, r²SCAN+rVV10 single point with band energies (12 atoms, 36 k-points, bands at 10 k-points): 20 s on 4 vCPUs (Intel Xeon).", "Our DFT code, r²SCAN+rVV10+SOC single point with band energies, 2 runs (12 atoms, 20 k-points): 12 s (bands at 12 k-points) and 22 s (with a search for the band edges over many further k-points) on 16 vCPUs (Intel Xeon).", "Together these used 29 vCPU-minutes."]}}